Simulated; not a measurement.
{"formula": "Mg2SnGeN4", "space_group": "Pmn2_1", "property": "point defect", "of": {"defect": "Al on Sn's site"}, "method": {"name": "HSE06 supercell at one k-point, with the atoms held where r²SCAN left them after a search in PBEsol, and corrected for its size", "program": "VASP 6.6.1, with our DFT code for the band gap and the permittivities, and pydefect 0.10.1 for the correction", "known_error": "Only two deep acceptors' levels were checked, which were 0.06 and 0.13 eV deeper than measured; it binds localised holes less deeply than our study in r²SCAN, by up to 2 eV in the widest gaps."}, "notes": ["Charges from +1 to −1 were calculated, in a supercell of 64 atoms whose images lie 10.3 Å apart. There, at one mean-value k-point, away from Γ, VASP relaxed ten defect structures with PBEsol, and then, with r²SCAN, the best at each charge that the defect held. A relaxation stops, often at its first step in the second functional, once it is predicted to gain under 4 meV more in the first or 8 meV in the second, and that gain is counted. One that runs out of steps may have up to 50 meV left. The size correction (after Kumagai and Oba) uses a static permittivity of 7.9 to 9.9 by axis.", "Only the nearest neighbours are listed, so longer bonds may be left out.", "The remaining notes are on the crystal's structure and ground state.", "The gap in r²SCAN is typically 20 to 30% too narrow, by our tests."], "caution": "Some of these results are doubtful; see the notes after them.", "structure": {"cell": {"a": 6.532, "b": 5.856, "c": 5.329}, "sites": [["Mg", "4b", 0.249, 0.1658, 0], ["Sn", "2a", 0, 0.3462, 0.4962], ["Ge", "2a", 0, 0.6665, 0.9935], ["N", "2a", 0, 0.364, 0.1066], ["N", "2a", 0, 0.6693, 0.6445], ["N", "4b", 0.2337, 0.824, 0.1063]], "relaxed_in": "r²SCAN", "starting_structure": "a calculated one from the Alexandria database"}, "values": {"host_band_gap_eV": 2.73, "stable_charges": [0, -1], "further_charges_may_be_stable": true, "transition_levels": [{"charges": "0/-1", "above_valence_band_eV": 0.75, "below_conduction_band_eV": 1.98}]}, "ground_state": {"method": "r²SCAN", "program": "our DFT code", "energy_above_hull_meV_per_atom": 19, "magnetic_order": "none"}, "notes_on_the_results": {"notes": ["VASP then ran HSE06 on two of the defect's structures and on the perfect cell, with the atoms held. Those are the states that were stable in r²SCAN or might become so, and the hybrid hasn't tested any other charge. The valence-band top is the perfect cell's highest level, moved by r²SCAN's step from its k-point to the true top, and the gap of 2.7 eV is HSE06's by our DFT code. These values leave out spin–orbit coupling, which hardly changes the ground state's gap.", "As the Fermi level rises through the gap, the defect's charge goes from 0 to −1. (0/−1) lies 0.75 eV above the valence-band top and 1.98 eV below the conduction-band bottom. No positive state was found to be stable in the gap (but no starting structure put a second hole into the first one's distortion).", "Counting from the valence-band top, the study from r²SCAN's energies, in the same gap, has (0/−1) at 0.97 eV. That study's energy at a charge of 0 isn't plain r²SCAN's, whose self-interaction tends to spread a carrier. The trapped hole's energy is taken from its orbital, as calculated in the same structure without that carrier.", "At a charge of −1, it has 4 N at 1.90 to 1.95 Å, where Sn had 4 N at 2.05 to 2.09 Å. At a charge of 0, with one unpaired electron and 60% of the atoms' spin on one N, it has 4 N at 1.87 to 1.97 Å, where Sn had 4 N at 2.05 to 2.09 Å.", "With self-interaction taken out, the study in r²SCAN traps a hole 0.97 eV from the valence-band top, at a charge of 0. Methods can differ by half an eV or more on such a carrier, even on one structure.", "HSE06 often makes so wide a gap too narrow, by a few tenths of an eV or, in the widest, by over 2 eV, so levels may lie further from one edge or both than is given, and one just inside the true gap may be missed."]}, "run_times": {"this_property": ["Our DFT code, r²SCAN single point (16 atoms, 48 k-points): 11 s on 4 vCPUs (AMD EPYC).", "Our DFT code, HSE06 single point with band energies (16 atoms, 54 k-points, bands at 2 k-points): 1.7 min on 16 vCPUs (AMD EPYC).", "Our DFT code, r²SCAN single point with band energies (16 atoms, 108 k-points, bands at 4 k-points): 14 s on 4 vCPUs (AMD EPYC).", "Our DFT code, r²SCAN DFPT Γ-point phonons, permittivity and Born charges with their ground state (16 atoms, 72 k-points, further k-points of its own for the field's response): 74 s on 16 vCPUs (AMD EPYC).", "pydefect, finite-size charge corrections, 14 runs: 2 to 4 s each on 4 vCPUs (Intel Xeon), summing to 32 s.", "Its runs, timed or not, include those on the perfect crystal, and the semilocal search for the defect's structures."]}}